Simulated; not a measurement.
{"formula": "Sr5Bi2", "space_group": "C2/c", "property": "band gap", "method": {"name": "HSE06, without phonons or spin–orbit coupling", "program": "dft", "known_error": "In our tests HSE06 closed several narrow gaps, of up to 0.3 eV, and an optical one of 0.75 eV. A zero can also be false where the real crystal has a lower symmetry."}, "caution": "The crystal's structure or ground state is in some doubt; see the notes after the results.", "values": {"band_gap_eV": 0.0, "sizes_of_the_largest_moments_within_atomic_spheres_μB": {"Sr": 0.1}}, "structure": {"cell": {"a": 18.286, "b": 7.398, "c": 8.882, "beta": 97.21}, "sites": [["Sr", "4e", 0, 0.1067, 0.25], ["Sr", "8f", 0.0903, 0.3851, 0.9232], ["Sr", "8f", 0.2215, 0.0818, 0.3202], ["Bi", "8f", 0.1055, 0.1877, 0.5835]], "relaxed_in": "r²SCAN+rVV10", "starting_structure": "a calculated one from the Alexandria database"}, "ground_state": {"method": "r²SCAN+rVV10", "program": "dft", "energy_above_hull_meV_per_atom": 66, "band_gap_eV": 0.0, "band_gap_with_spin_orbit_eV": 0.0, "magnetic_order": "ferromagnetic", "kind_of_order_is_decided_in_this_method": false}, "notes_on_the_results": {"notes": ["Neither spin has a gap at the Fermi level in HSE06.", "The remaining notes are on the crystal's structure and ground state.", "The magnetic order is undecided, since a rougher run with opposed spins, which are slight within the atomic spheres, ended near or below parallel spins and wasn't followed up. DFT often gives a metal weak moments that the real one lacks, so this one's may not be real."]}, "run_times": {"this_property": ["HSE06 single point with band energies (14 atoms, 30 k-points, bands at 10 k-points, spin-polarised): 94 s on 32 vCPUs (Intel Xeon)."]}}